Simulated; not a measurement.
{"property": "adsorption energy beyond DFT", "adsorbate": "Mo(CO)6", "adsorbate_name": "hexacarbonylmolybdenum", "adsorbate_formula": "C6MoO6", "surface": "TiN(111), with a full layer of O in the places of the next N", "series": ["Adsorption of compounds of Mo on TiN(111), with a full layer of O in the places of the next N, changing the ligands", "Adsorption of Mo(CO)6 on TiN(111), changing how the surface is ended"], "definition": "The energy of the slab with one adsorbate, less those of the relaxed clean slab and the free adsorbate, so that a negative one means binding. It has no zero-point, thermal or spin–orbit term.", "slab": "The slab was cut from the bulk crystal, with 7 atomic layers, of which 4 are Ti. The lowest 3 are held at the bulk's places. A held layer of O covers its back. Its cell has 48 Ti, 36 N and 24 O, and one adsorbate on one side, which is 1.08 per nm².", "structures": "A value beyond DFT is from single points on r²SCAN+rVV10's lattice and structures, and not at its own minimum. The structure with the adsorbate is the lowest found in which it stays whole, from poses that learned potentials proposed. No atom of it is within bonding distance of the surface, and it has no ordinary hydrogen bond.", "methods": {"RPA": "Exact exchange and the RPA's correlation on PBEsol's orbitals, with PAW, cutoffs of 570 eV for the orbitals and 200 eV for the response, and the DFT code's own corrections for that cutoff and for the mesh. It takes the whole slab, without spin, in a cell 28 Å high, with a shifted 2×2 mesh, and the free adsorbate in a box. The slab has Fermi–Dirac smearing of 0.1 eV.", "the functionals": "Plane-wave PAW DFT, with a dipole correction and Gaussian smearing of 0.2 eV, extrapolated to none. r²SCAN+rVV10 relaxed the slabs at a cutoff of 570 eV with a shifted 2×2 mesh, and their energies are single points with a shifted 3×3 mesh. rev-vdW-DF2 and vdW-DF2 each relaxed the lowest structure and its references again, with no search of its own (so a looser form may be lower in it) and with the slab scaled to its own lattice, at 510 eV (570 for vdW-DF2). The free adsorbate is in a box, at Γ with 0.01 eV of smearing, relaxed from a conformer that the learned potential OrbMol chose. The DFT code's cutoffs are the middle of a smooth edge, and its single points have its search for lower electronic states. The slab's runs have no spin, and that with the adsorbate was tested for a magnetic state."}, "known_errors": {"beyond DFT": "This sort of face and adsorbate is unchecked against measurements. In tests of convergence alone, a finer mesh or a higher response cutoff moved the RPA by 0.01 eV (1%) on average.", "the functionals": "This sort of face wasn't checked against measurements. On others r²SCAN+rVV10 mostly bound small adsorbates too strongly, with mean errors of 23% for atoms, radicals and CO on bare metals, 31% for other molecules there and 41% on bare conducting compounds. Against the RPA on its own structures, on Cu, Ru, Mo and TiN, r²SCAN+rVV10 bound molecules more strongly by 0.42 eV on average (44%, in 38 cases), and atoms and radicals by 0.45 eV (12%, in 17). rev-vdW-DF2 did so by 21% and 13%. In 70 random cases, two searches that were at least as thorough as this one differed by over 0.05 eV in five (by up to 1.2 eV, or about 50%), and in a sixth only one of them found a minimum with the molecule whole. So a lower structure is missed in a few per cent or more. In 25 cases, 1.3 to 2 times the area moved the energy by 0.02 eV on average (1%), and 0.19 at most. On ten metallic faces two more held layers moved CO's and O's energies by 0.06 eV on average (2%), and by 0.13 at most."}, "notes": ["The full, ordered layer is an idealised ending."], "adsorption_energy_eV": {"RPA": -0.42, "r²SCAN+rVV10": -0.47, "rev-vdW-DF2": -0.35, "vdW-DF2": -0.42}, "agreement": "All the methods agree on the sign.", "structure": {"about": "In Å, from the slab's nearest atom, with z along the outward normal.", "cell_ang": [[10.347, 0.0, 0.0], [-5.174, 8.961, 0.0], [0.0, 0.0, 30.0]], "adsorbate": ["Mo 0.85 -1.48 4.26", "C 2.30 -0.56 3.13", "O 3.14 -0.03 2.57", "C 2.33 -2.25 5.46", "O 3.15 -2.67 6.14", "C 0.93 -3.20 3.13", "O 0.98 -4.19 2.57", "C 0.76 0.19 5.45", "O 0.71 1.11 6.12", "C -0.67 -0.69 3.13", "O -1.55 -0.24 2.56", "C -0.56 -2.39 5.45", "O -1.34 -2.89 6.11"], "nearest_atoms_of_the_slab": ["O 0.00 0.00 0.00", "O -0.01 -2.98 0.00", "O 2.58 -1.50 0.00", "O -2.59 -1.50 0.00", "O 2.58 -4.48 0.00", "O 2.58 1.50 0.00", "O -2.59 1.50 0.00", "O 5.17 0.00 0.00", "O -0.01 -5.97 0.00", "Ti -1.73 0.01 -0.92", "Ti 0.86 -4.47 -0.92", "Ti 3.45 0.01 -0.91"]}, "run_times": ["the RPA on PBEsol's orbitals, in the DFT code (121 atoms): 266 s on one H100.", "the RPA on PBEsol's orbitals, in the DFT code (108 atoms): 216 s on one H200.", "the RPA on PBEsol's orbitals, for the free adsorbate, in the DFT code (13 atoms): 70 s on one H200."]}